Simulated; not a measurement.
{"material": "amorphous W₅₀Mo₃₁Si₁₉", "family": "amorphous metals", "design": {"base": "W", "second": "Mo", "second_percent": 31, "third": "Si", "third_percent": 19, "fourth": null, "fourth_percent": 0}, "nominal_atomic_percent": {"Mo": 31.0, "Si": 19.0, "W": 50.0}, "method": "One cell of this glass, which learned potentials quenched from the melt and DFT then relaxed. One cell's values scatter about the glass's. So fast a quench leaves more disorder than a real glass has, and the composition may really crystallise or unmix. VASP then calculated the cells in r²SCAN at one k-point, without spin. A cell counts as relaxed if no force is over 0.15 eV/Å. For the moduli, our DFT code relaxed the atoms of this cell further, to a tolerance of 0.01 eV/Å, in r²SCAN at one k-point, at VASP's volume and with spin treated as in VASP. No atom moved by more than 0.02 Å. Our DFT code then relaxed the atoms again under each of six strains, at ±1%. A cell gives no moduli if an atom then moves by over 0.15 Å. One k-point is coarse for a metal, so a finer mesh could move the moduli either way. The moduli are Voigt's averages, an upper bound. Neighbours are counted within the mean of their solid-angle shells, and their means are over the atoms. The mean bond length is over all those pairs. The check against measurements used each kind of bond's median instead, and not this mean. The formation energy is from the elements' crystals and molecules, whose runs had their own cutoff and k-meshes, with no correction.", "check_against_measurements": {"summary": "Against measurements on amorphous metals, this method's mean error, and its root-mean-square error in a change, were: density 3% high and 9% (31 cases); Young's modulus 9% low and 17% (58 cases, and 2 with no value). Over amorphous materials of all sorts, they were 1% high and 2% for 50 bond lengths, and 1% high and 13% for 53 coordination numbers. No formation energy or thermal conductivity was compared. Magnetisations were compared almost only for alloys rich in Fe, Co and Ni. The spins start parallel, so a dilute alloy can keep a moment here and really be no ferromagnet, as Co₄₅Y₅₅ did, with 0.12 T. Moduli for which DFT relaxed the atoms under strain, as here, weren't compared with measurements. In those that were, a learned potential proposed how the atoms shift, which relaxes them less fully, and so gives stiffer values. So this record's method is probably further below measured moduli, on average, than that comparison shows.", "properties": {"density": {"bar": "missed, with an error in a change of 9%, against a bar of 5.5% and 80% for predicting no change", "least_change_taken_as_resolved": "10%"}, "Young's modulus": {"bar": "unchecked", "least_change_taken_as_resolved": "22%"}}}, "atoms_in_the_cell": {"Mo": 31, "Si": 19, "W": 50}, "density_g_per_cm3": 13.615, "youngs_modulus_gpa": 166.632, "mean_coordination": 12.66, "mean_bond_length_angstrom": 2.852, "formation_energy_ev_per_atom": 0.159, "bulk_modulus_gpa": 255.991, "shear_modulus_gpa": 59.874, "failures": [], "structure_from_the_learned_potential": {"cubic_cell_side_angstrom": 11.576, "positions_angstrom": {"Mo": [[10.088, 7.892, 1.528], [7.665, 8.807, 9.75], [3.641, 6.813, 0.008], [7.495, 0.491, 1.461], [0.887, 8.665, 2.324], [2.083, 3.377, 2.764], [0.791, 7.317, 0.043], [1.712, 4.72, 0.284], [8.493, 4.706, 6.926], [2.292, 1.811, 7.926], [7.639, 8.878, 5.095], [4.536, 1.818, 1.477], [5.259, 9.344, 6.261], [9.524, 7.944, 7.555], [10.938, 2.709, 7.023], [6.005, 6.057, 1.933], [2.473, 9.248, 11.124], [2.57, 9.072, 6.764], [10.85, 3.576, 4.141], [3.226, 9.648, 4.053], [3.454, 2.273, 10.284], [8.224, 0.525, 10.072], [10.954, 5.796, 5.548], [8.887, 9.936, 0.177], [10.765, 5.184, 8.207], [3.709, 6.954, 4.922], [4.919, 9.086, 9.256], [7.716, 9.499, 2.495], [0.519, 11.354, 7.255], [10.134, 10.766, 2.704], [9.865, 10.245, 6.011]], "Si": [[8.627, 6.655, 5.475], [1.0, 5.785, 9.649], [6.38, 10.714, 10.952], [3.448, 8.619, 1.811], [5.407, 3.762, 10.065], [2.804, 10.761, 8.647], [10.885, 1.18, 9.13], [1.39, 4.095, 7.389], [10.515, 0.953, 5.011], [8.729, 2.516, 0.3], [10.132, 7.916, 10.301], [0.129, 8.655, 6.544], [4.69, 2.576, 7.809], [6.172, 3.569, 5.874], [6.039, 1.586, 10.944], [8.036, 7.044, 3.096], [2.785, 7.522, 9.321], [11.443, 9.818, 0.113], [5.499, 10.927, 4.349]], "W": [[10.279, 8.21, 4.264], [7.475, 4.572, 11.118], [1.188, 0.11, 10.296], [6.149, 0.859, 6.343], [6.105, 6.228, 5.268], [3.31, 4.84, 9.252], [5.533, 8.335, 3.416], [10.468, 5.447, 11.187], [0.281, 1.252, 2.852], [6.747, 3.316, 1.689], [6.068, 4.947, 8.029], [3.861, 4.658, 6.517], [5.797, 6.506, 10.184], [3.902, 2.381, 5.221], [3.353, 11.499, 6.183], [3.057, 0.731, 3.434], [8.512, 6.116, 9.301], [10.08, 10.345, 9.188], [7.716, 4.452, 3.995], [1.65, 6.558, 7.215], [4.301, 4.329, 0.692], [5.586, 8.615, 0.39], [0.697, 3.162, 9.894], [8.13, 11.509, 4.549], [5.017, 10.815, 1.897], [7.174, 2.522, 8.495], [7.977, 7.166, 0.319], [2.738, 6.173, 2.48], [7.438, 10.341, 7.615], [6.97, 7.529, 7.538], [9.078, 4.988, 1.86], [0.711, 8.975, 9.065], [0.08, 5.764, 2.58], [4.701, 4.334, 3.632], [4.412, 7.033, 7.541], [3.896, 11.378, 11.053], [6.244, 1.857, 3.784], [1.882, 1.886, 0.694], [10.6, 0.753, 0.248], [9.12, 0.781, 7.378], [8.45, 2.493, 5.582], [5.19, 0.194, 8.702], [0.801, 10.534, 4.642], [1.309, 7.574, 4.614], [9.504, 3.219, 9.559], [1.835, 4.776, 4.812], [1.773, 10.959, 1.6], [11.121, 3.322, 1.18], [1.294, 1.877, 5.329], [9.109, 2.045, 2.829]]}}, "structure_relaxed_by_dft": {"cubic_cell_side_angstrom": 11.57, "positions_angstrom": {"Mo": [[10.078, 7.865, 1.525], [7.657, 8.813, 9.742], [3.598, 6.692, 0.007], [7.493, 0.448, 1.515], [0.766, 8.654, 2.483], [2.087, 3.371, 2.771], [0.86, 7.393, 0.124], [1.674, 4.705, 0.319], [8.469, 4.671, 6.992], [2.314, 1.842, 7.916], [7.573, 8.892, 5.038], [4.499, 1.876, 1.682], [5.273, 9.447, 6.296], [9.483, 8.004, 7.561], [11.039, 2.771, 6.858], [6.045, 6.09, 1.886], [2.638, 9.326, 11.062], [2.55, 9.073, 6.735], [10.924, 3.482, 4.041], [3.149, 9.483, 4.082], [3.375, 2.408, 10.311], [8.176, 0.546, 10.052], [10.873, 5.73, 5.583], [8.885, 9.904, 0.182], [10.774, 5.24, 8.269], [3.633, 6.869, 4.961], [5.0, 9.183, 9.207], [7.51, 9.482, 2.355], [0.534, 11.32, 7.246], [10.103, 10.74, 2.683], [9.857, 10.225, 6.041]], "Si": [[8.587, 6.645, 5.52], [1.013, 5.907, 9.715], [6.36, 10.724, 11.044], [3.335, 8.477, 1.797], [5.399, 3.76, 10.024], [2.844, 10.796, 8.643], [10.937, 1.255, 9.042], [1.432, 4.157, 7.616], [10.505, 0.902, 4.95], [8.726, 2.492, 0.301], [10.149, 7.915, 10.27], [0.114, 8.669, 6.585], [4.712, 2.461, 7.649], [6.196, 3.558, 5.857], [6.036, 1.663, 11.079], [8.074, 7.064, 3.103], [2.841, 7.602, 9.316], [11.42, 9.794, 0.037], [5.506, 10.87, 4.185]], "W": [[10.216, 8.212, 4.296], [7.477, 4.529, 11.063], [1.141, 0.082, 10.258], [6.219, 0.842, 6.222], [6.083, 6.221, 5.283], [3.334, 4.965, 9.28], [5.473, 8.205, 3.389], [10.503, 5.532, 11.243], [0.29, 1.21, 2.783], [6.758, 3.345, 1.674], [5.977, 4.94, 8.004], [3.805, 4.588, 6.482], [5.825, 6.52, 10.122], [3.97, 2.349, 5.027], [3.439, 11.495, 6.154], [2.974, 0.547, 3.415], [8.491, 6.116, 9.282], [10.043, 10.409, 9.203], [7.747, 4.498, 3.993], [1.67, 6.589, 7.293], [4.287, 4.277, 0.708], [5.472, 8.545, 0.282], [0.659, 3.198, 9.944], [8.14, 11.443, 4.503], [4.8, 10.628, 1.765], [7.21, 2.516, 8.34], [7.987, 7.157, 0.293], [2.652, 6.068, 2.536], [7.467, 10.379, 7.607], [6.946, 7.56, 7.511], [9.047, 4.954, 1.821], [0.72, 8.996, 9.079], [0.067, 5.744, 2.609], [4.73, 4.408, 3.631], [4.404, 7.041, 7.51], [3.871, 11.565, 11.032], [6.372, 1.922, 3.765], [1.844, 1.814, 0.692], [10.585, 0.744, 0.201], [9.146, 0.841, 7.358], [8.518, 2.528, 5.548], [5.311, 0.245, 8.775], [0.776, 10.466, 4.639], [1.182, 7.405, 4.704], [9.502, 3.253, 9.559], [1.672, 4.546, 4.992], [1.709, 10.843, 1.533], [11.121, 3.309, 1.148], [1.344, 1.736, 5.256], [9.11, 2.047, 2.816]]}}, "run_times": ["melt and quench on the learned potential PET-MAD-S 1.6, 6 runs (100 atoms): 3,264 to 3,375 s each on 4 vCPUs (Intel Xeon).", "tight r²SCAN relaxation in our DFT code, 4 runs (100 atoms): 33 to 132 s each on 16 vCPUs (AMD EPYC, Intel Xeon).", "r²SCAN relaxations in our DFT code at a strain of each sign, 17 runs (100 atoms): 63 to 137 s each on 16 vCPUs (AMD EPYC, Intel Xeon)."]}